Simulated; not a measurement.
{"formula": "MgH2Cl2", "space_group": "C2/m", "property": "relaxed structure and formation energy", "method": {"name": "r²SCAN+rVV10", "program": "dft", "known_error": "On layered crystals in our tests, it missed measured formation enthalpies by 0.08 eV per atom and volumes by 1.9% on average. Its competing phases and elements may have used any of our builds. Put on one zero, their energies agreed within 0.13 meV per atom in nine of ten, but about one magnetic run in fifty ended in another state."}, "notes": ["The hull is built from a list of measured and predicted phases of these elements, in the same method. Most of those were relaxed by a learned potential and then loosely by DFT, which in a few left the potential's cell as it was.", "The formation energy leaves out zero-point energy, which matters with so much hydrogen.", "The formation energy is relative to hcp Mg, H₂ molecules and Cl₂ molecules.", "Our list of phases has no other structure of this formula, so none was compared.", "The gap in r²SCAN+rVV10 is typically 20 to 30% too narrow, by our tests."], "values": {"formation_energy_eV_per_atom": -1.331, "energy_above_hull_meV_per_atom": 8, "cohesive_energy_eV_per_atom": 3.15, "band_gap_eV": 7.04, "gap_is_direct": true, "least_direct_gap_eV": 7.04, "density_g_per_cm3": 1.72, "volume_Å3_per_atom": 18.74, "magnetic_order": "none", "dimensions_of_bonding": 2, "is_polar": false, "nearest_neighbours_Å": {"H–H": 0.74, "Mg–Cl": 2.5}, "neighbours": {"Mg": "6 Cl at 2.50 Å [MgCl₆ octahedron]", "H": "1 H at 0.74 Å", "Cl": "3 Mg at 2.50 Å"}, "shortest_distances_of_other_pairs_Å": {"Mg–Mg": 3.62}, "lowest_mixture_of_other_formulas": [{"formula": "MgCl2", "space_group": "R-3m", "share_of_atoms": 0.6, "formation_energy_eV_per_atom": -2.229, "structure_is_from": "the Materials Project"}, {"formula": "H2", "space_group": "I4/mmm", "share_of_atoms": 0.4, "formation_energy_eV_per_atom": -0.004, "structure_is_from": "the Materials Project"}], "energy_above_that_mixture_meV_per_atom": 8}, "structure": {"cell": {"a": 6.267, "b": 3.621, "c": 8.261, "beta": 90.77}, "sites": [["Mg", "2a", 0, 0, 0], ["H", "4i", 0.056, 0, 0.5156], ["Cl", "4i", 0.3305, 0, 0.8341]], "relaxed_in": "r²SCAN+rVV10", "before_relaxation": {"source": "a calculated one from the Alexandria database", "space_group": "C2/m", "cell": {"a": 6.316, "b": 3.655, "c": 8.669, "beta": 93.05}, "sites": [["Mg", "2a", 0, 0, 0], ["H", "4i", 0.0506, 0, 0.5248], ["Cl", "4i", 0.3219, 0, 0.8404]]}}, "notes_on_the_results": {"notes": ["DFT reaches this structure both by itself and after a learned potential has taken the relaxation's first steps. No distortion of lower symmetry was looked for, except any that an order of spins or orbitals brings, so the crystal may be unstable against one.", "Through its 6 Cl, Mg shares edges with 6 Mg.", "The strongest bonds, judged by their lengths, form layers and separate H₂ groups, and the shortest contact between those is H–H at 3.05 Å. That joins two of one kind of part, and not parts of different kinds.", "The relaxed crystal is itself among the listed phases, one from Alexandria.", "No moments survive from a start with parallel spins.", "The band gap is direct, at the zone-boundary point k = (0, 0, 0.5). Here k is in the reciprocal axes of the conventional cell."]}, "run_times": {"relaxation_and_ground_state": ["The learned potential PET-MAD, first guess at the structure, which DFT may not use (5 atoms): 14 s on 4 vCPUs (AMD EPYC).", "r²SCAN+rVV10 single point, 2 runs (5 atoms, 96 k-points, spin-polarised): 4 s each on 4 vCPUs (AMD EPYC).", "r²SCAN+rVV10 relaxation, 3 runs (5 atoms): from 4 s (72 k-points, 4 steps) to 11 s (96 k-points, 11 steps) on 4 vCPUs (AMD EPYC), summing to 20 s.", "r²SCAN+rVV10 relaxation (5 atoms, 400 k-points, 2 steps): 3 s on 16 vCPUs (AMD EPYC).", "r²SCAN+rVV10 single point with band energies, 2 runs (5 atoms, 120 k-points): 7 s (bands at 28 k-points) and 11 s (bands at 164 k-points) on 4 vCPUs (Intel Xeon).", "Together these used 4.8 vCPU-minutes."]}}